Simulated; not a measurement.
{"material": "amorphous Ge₀.₉Be₀.₁O₁.₉ on 4H-SiC", "family": "amorphous insulators on GaN and silicon carbide", "design": {"channel": "4H-SiC", "host": "Ge", "guest": "Be", "share": 0.1, "nitrogen": 0}, "what": "one cell of amorphous Ge₀.₉Be₀.₁O₁.₉", "formula": "Be4Ge36O76", "method": "Quenched from the melt with the learned potential PET-MAD, which also gave the vibrations, and relaxed with its cell in r²SCAN (our DFT code). The gap with vibrations is from one snapshot, so its difference from the gap at rest is noisy. A gap is at Γ. It passes over one filled level for every 20 anions, and up to as many empty ones that are spread over fewer than ten atoms. The optical permittivity is from r²SCAN in VASP.", "check_against_measurements": {"summary": "Barriers for holes were compared with 18 photoemission values from three groups, mostly of simple oxides on GaN. A change of insulator within one group's values was 0.63 eV off, against 1.03 eV for predicting no change, but among the metal oxides alone it was hardly better than predicting no change. Barriers for electrons failed the same check (1.6 eV off, no better than no change), and oxynitrides, the interface's own dipole and the other properties are unchecked.", "properties": {"barrier for holes": {"bar": "missed, with an error in a change of 0.63 eV, where 0.5 was allowed and predicting no change gives 1.03", "least_change_taken_as_resolved": "0.65 eV"}}, "failed": {"barrier for electrons": "an error in a change of 1.63 eV, against a bar of 0.50 and 1.60 for predicting no change"}}, "known_limit": "Against 12 measured cases on GaN and SiC, ten of this method's conduction edges were within about 0.8 eV, as often high as low. MgO's was about 3 eV too low, and that of an oxide of Al and Ti 1.5 eV too high. So a change in the barrier for electrons between insulators was no better than predicting none.", "caveats": ["By our own rule, a cell is partly crystallised if its cations' strongest Bragg peak is over half a perfect crystal's. Glassy ones have 0.15 to 0.4 of it, and some lie between.", "The hybrid's gaps of these glasses can miss those of real films by about 2 eV either way. Silica's is 9.9 eV against a measured 8.9 (Afanas'ev and Stesmans, 2000), and MgO's barriers on GaN are 2.3 eV for holes and 0.1 for electrons, against a measured 1.2 and 2.8 (Supardan and colleagues, 2019)."], "quench_ps": 14.7, "partly_crystallised": false, "density_g_cm3": 3.498, "optical_permittivity_zz": 2.513, "gap_ev": {"r2scan": 3.868, "hse06": 5.091, "dielectric_dependent_pbe0": 7.442, "dielectric_dependent_pbe0_with_vibrations": 7.122}, "cations": {"Be": {"anions_around": 3.25, "median_bond_angstrom": 1.554}, "Ge": {"anions_around": 4.056, "median_bond_angstrom": 1.749}}, "largest_force_left_ev_angstrom": 0.019, "structure_from_learned_potential": {"lattice_angstrom": [[12.258, 0.0, 0.0], [0.0, 12.258, 0.0], [0.0, 0.0, 12.258]], "sites_fractional": [["O", 0.8269, 0.9915, 0.9252], ["Ge", 0.9309, 0.2446, 0.5715], ["O", 0.2784, 0.9113, 0.1236], ["Ge", 0.8965, 0.3856, 0.1575], ["Ge", 0.9375, 0.6271, 0.1119], ["O", 0.66, 0.7211, 0.6391], ["O", 0.6071, 0.3431, 0.3904], ["Ge", 0.4026, 0.8924, 0.0555], ["Be", 0.4729, 0.6613, 0.9995], ["O", 0.4044, 0.2196, 0.4675], ["O", 0.3081, 0.451, 0.5051], ["O", 0.5267, 0.8488, 0.3646], ["O", 0.011, 0.16, 0.4886], ["O", 0.8132, 0.5655, 0.4172], ["Ge", 0.9663, 0.983, 0.8955], ["O", 0.2354, 0.5511, 0.8471], ["O", 0.6742, 0.9868, 0.2778], ["Ge", 0.6994, 0.2914, 0.2922], ["O", 0.9239, 0.718, 0.2205], ["O", 0.3398, 0.3526, 0.7139], ["O", 0.3974, 0.9796, 0.9439], ["Ge", 0.2149, 0.509, 0.4117], ["O", 0.4402, 0.0617, 0.3076], ["Ge", 0.5794, 0.4952, 0.9166], ["O", 0.9694, 0.2698, 0.1874], ["O", 0.1932, 0.1991, 0.8128], ["Ge", 0.6985, 0.6976, 0.093], ["Be", 0.0576, 0.5038, 0.5772], ["O", 0.0191, 0.4789, 0.8559], ["Ge", 0.7059, 0.9196, 0.9391], ["O", 0.0634, 0.8846, 0.1384], ["Be", 0.1298, 0.5321, 0.7898], ["Ge", 0.7161, 0.6617, 0.3693], ["O", 0.9811, 0.8451, 0.8605], ["O", 0.0839, 0.4893, 0.4594], ["Ge", 0.9201, 0.5587, 0.7688], ["O", 0.2824, 0.5094, 0.0721], ["O", 0.1946, 0.3037, 0.1258], ["O", 0.6718, 0.8274, 0.8354], ["O", 0.4391, 0.749, 0.5568], ["Ge", 0.5342, 0.9595, 0.2733], ["O", 0.1472, 0.2755, 0.3405], ["Ge", 0.7752, 0.9205, 0.3541], ["O", 0.5527, 0.3176, 0.6125], ["Ge", 0.5402, 0.2592, 0.4862], ["O", 0.1413, 0.475, 0.668], ["Ge", 0.0645, 0.737, 0.8947], ["Ge", 0.3157, 0.4861, 0.9365], ["O", 0.9392, 0.5392, 0.6211], ["O", 0.3401, 0.3444, 0.9328], ["O", 0.4054, 0.7569, 0.0224], ["O", 0.71, 0.8377, 0.0602], ["Ge", 0.5267, 0.2991, 0.0982], ["Ge", 0.3727, 0.0836, 0.4333], ["O", 0.4771, 0.1839, 0.0327], ["O", 0.8512, 0.3892, 0.0217], ["O", 0.6433, 0.5875, 0.8254], ["O", 0.9957, 0.2772, 0.6939], ["O", 0.7811, 0.1929, 0.3563], ["Ge", 0.7456, 0.1247, 0.478], ["O", 0.2396, 0.6496, 0.4228], ["O", 0.3045, 0.8516, 0.3729], ["O", 0.5916, 0.6313, 0.0273], ["O", 0.0571, 0.6495, 0.7797], ["O", 0.2298, 0.0812, 0.4343], ["O", 0.0011, 0.0609, 0.7783], ["O", 0.5946, 0.6299, 0.4357], ["O", 0.7726, 0.7874, 0.402], ["O", 0.047, 0.039, 0.9938], ["Ge", 0.1467, 0.1944, 0.4566], ["Ge", 0.2886, 0.403, 0.1669], ["Ge", 0.8289, 0.4856, 0.5334], ["O", 0.6249, 0.2391, 0.1834], ["O", 0.4283, 0.1595, 0.8152], ["O", 0.7153, 0.4842, 0.6165], ["O", 0.6831, 0.6662, 0.231], ["O", 0.6168, 0.0311, 0.9233], ["O", 0.7828, 0.3959, 0.2429], ["Ge", 0.4188, 0.849, 0.4594], ["Ge", 0.1847, 0.8088, 0.094], ["Ge", 0.5512, 0.6603, 0.5681], ["Ge", 0.1051, 0.2302, 0.21], ["O", 0.5731, 0.3967, 0.8094], ["O", 0.5018, 0.5455, 0.6358], ["O", 0.8309, 0.4431, 0.8037], ["O", 0.1965, 0.7125, 0.1994], ["O", 0.4442, 0.5558, 0.9269], ["O", 0.8942, 0.9388, 0.2765], ["O", 0.0785, 0.8166, 0.3649], ["O", 0.186, 0.791, 0.9518], ["O", 0.513, 0.9288, 0.1372], ["O", 0.8442, 0.6786, 0.7808], ["O", 0.0351, 0.6679, 0.0184], ["Ge", 0.3243, 0.2571, 0.8195], ["Ge", 0.2457, 0.3867, 0.6148], ["Be", 0.0728, 0.0179, 0.1106], ["Ge", 0.5901, 0.4389, 0.6744], ["O", 0.8062, 0.1806, 0.5944], ["O", 0.4226, 0.3536, 0.1799], ["O", 0.7893, 0.991, 0.4762], ["O", 0.5954, 0.4038, 0.0263], ["O", 0.1865, 0.2643, 0.5738], ["O", 0.8909, 0.3629, 0.4989], ["O", 0.6042, 0.1307, 0.4901], ["Ge", 0.704, 0.7041, 0.7738], ["Ge", 0.4863, 0.0892, 0.9277], ["O", 0.9832, 0.2526, 0.9085], ["O", 0.9758, 0.5041, 0.1705], ["Ge", 0.9192, 0.3782, 0.898], ["Ge", 0.9901, 0.8382, 0.2564], ["Ge", 0.2062, 0.7559, 0.338], ["Ge", 0.052, 0.1923, 0.7975], ["O", 0.2519, 0.4748, 0.2818], ["O", 0.4125, 0.9779, 0.5217], ["O", 0.1085, 0.0917, 0.2004], ["O", 0.8129, 0.6276, 0.0428]]}, "structure_after_r2scan": {"lattice_angstrom": [[12.285, 0.202, -0.032], [0.202, 12.237, 0.221], [-0.032, 0.221, 12.217]], "sites_fractional": [["O", 0.8401, 0.9833, 0.942], ["Ge", 0.9324, 0.2403, 0.5777], ["O", 0.2689, 0.9237, 0.103], ["Ge", 0.8894, 0.3852, 0.1562], ["Ge", 0.9317, 0.6253, 0.1096], ["O", 0.6514, 0.7268, 0.6461], ["O", 0.606, 0.3437, 0.3956], ["Ge", 0.4026, 0.8954, 0.0589], ["Be", 0.4635, 0.6611, 0.0096], ["O", 0.4088, 0.2216, 0.4783], ["O", 0.3069, 0.4454, 0.4978], ["O", 0.5289, 0.8533, 0.3748], ["O", 0.0128, 0.1565, 0.4949], ["O", 0.8089, 0.5627, 0.4155], ["Ge", 0.974, 0.9799, 0.8925], ["O", 0.2389, 0.5492, 0.8331], ["O", 0.6734, 0.9897, 0.2793], ["Ge", 0.6954, 0.2914, 0.2952], ["O", 0.9263, 0.7186, 0.214], ["O", 0.3401, 0.3485, 0.7088], ["O", 0.4191, 0.9738, 0.9398], ["Ge", 0.2137, 0.5109, 0.4047], ["O", 0.4433, 0.0708, 0.3127], ["Ge", 0.5775, 0.4991, 0.922], ["O", 0.9613, 0.2645, 0.1836], ["O", 0.1965, 0.2002, 0.8181], ["Ge", 0.6895, 0.6999, 0.0973], ["Be", 0.0556, 0.5085, 0.5698], ["O", 0.024, 0.4728, 0.851], ["Ge", 0.7146, 0.9217, 0.9406], ["O", 0.0654, 0.8817, 0.1286], ["Be", 0.1312, 0.5297, 0.7811], ["Ge", 0.7119, 0.6657, 0.3738], ["O", 0.9873, 0.8459, 0.8486], ["O", 0.0825, 0.4986, 0.4518], ["Ge", 0.9228, 0.5584, 0.7642], ["O", 0.272, 0.508, 0.0638], ["O", 0.1852, 0.3044, 0.1212], ["O", 0.6825, 0.8347, 0.8355], ["O", 0.4321, 0.7488, 0.5626], ["Ge", 0.5346, 0.9641, 0.2798], ["O", 0.1351, 0.2743, 0.3352], ["Ge", 0.7786, 0.9207, 0.3535], ["O", 0.5613, 0.3141, 0.6209], ["Ge", 0.5443, 0.2584, 0.495], ["O", 0.1402, 0.475, 0.6608], ["Ge", 0.0623, 0.7297, 0.8888], ["Ge", 0.3156, 0.487, 0.9314], ["O", 0.9372, 0.541, 0.616], ["O", 0.345, 0.3448, 0.9308], ["O", 0.3941, 0.7574, 0.0384], ["O", 0.7005, 0.8404, 0.0629], ["Ge", 0.5215, 0.2957, 0.1007], ["Ge", 0.3761, 0.0901, 0.4384], ["O", 0.4821, 0.1786, 0.0358], ["O", 0.851, 0.3963, 0.0177], ["O", 0.6448, 0.5942, 0.8374], ["O", 0.997, 0.2777, 0.6972], ["O", 0.7826, 0.1933, 0.3607], ["Ge", 0.7514, 0.1207, 0.4832], ["O", 0.2488, 0.6477, 0.4166], ["O", 0.306, 0.8558, 0.3706], ["O", 0.583, 0.6338, 0.0362], ["O", 0.0556, 0.6471, 0.7725], ["O", 0.2342, 0.0877, 0.4333], ["O", 0.0002, 0.065, 0.7755], ["O", 0.593, 0.6354, 0.4437], ["O", 0.7745, 0.7863, 0.4032], ["O", 0.0644, 0.0345, 0.9807], ["Ge", 0.1434, 0.1962, 0.4561], ["Ge", 0.2783, 0.4003, 0.162], ["Ge", 0.827, 0.484, 0.5354], ["O", 0.618, 0.2361, 0.1928], ["O", 0.4332, 0.1609, 0.816], ["O", 0.7133, 0.487, 0.6182], ["O", 0.6744, 0.6723, 0.2367], ["O", 0.6318, 0.0408, 0.9199], ["O", 0.7733, 0.3954, 0.2377], ["Ge", 0.4163, 0.852, 0.4633], ["Ge", 0.1918, 0.8079, 0.0848], ["Ge", 0.5483, 0.662, 0.5757], ["Ge", 0.0987, 0.2266, 0.2055], ["O", 0.5772, 0.4012, 0.8169], ["O", 0.5008, 0.5447, 0.6417], ["O", 0.8351, 0.444, 0.799], ["O", 0.2109, 0.7166, 0.1967], ["O", 0.4405, 0.5603, 0.9314], ["O", 0.8935, 0.9369, 0.2704], ["O", 0.0814, 0.8148, 0.3566], ["O", 0.1844, 0.7747, 0.9474], ["O", 0.5059, 0.9291, 0.1471], ["O", 0.8443, 0.6782, 0.7795], ["O", 0.0226, 0.6551, 0.0066], ["Ge", 0.326, 0.2577, 0.8209], ["Ge", 0.244, 0.3846, 0.6096], ["Be", 0.0863, 0.0153, 0.1011], ["Ge", 0.5924, 0.4364, 0.6785], ["O", 0.8112, 0.173, 0.5997], ["O", 0.4116, 0.3456, 0.1772], ["O", 0.7976, 0.9867, 0.4756], ["O", 0.5889, 0.4042, 0.0338], ["O", 0.1827, 0.2658, 0.5709], ["O", 0.8901, 0.3608, 0.503], ["O", 0.6103, 0.1284, 0.4986], ["Ge", 0.7045, 0.7078, 0.7787], ["Ge", 0.4972, 0.09, 0.9282], ["O", 0.9855, 0.2494, 0.914], ["O", 0.9678, 0.5006, 0.1743], ["Ge", 0.9227, 0.3778, 0.8972], ["Ge", 0.9915, 0.8367, 0.2471], ["Ge", 0.2129, 0.7594, 0.3341], ["Ge", 0.0554, 0.1909, 0.8036], ["O", 0.2442, 0.4735, 0.2748], ["O", 0.4104, 0.9781, 0.5269], ["O", 0.1089, 0.0887, 0.1931], ["O", 0.8035, 0.6291, 0.0474]]}, "run_times": ["r²SCAN and HSE06 on the channel's crystal in our DFT code (8 atoms): 8 s on 16 vCPUs (Intel Xeon).", "melt, quench and vibrations of the glass with PET-MAD, 6 runs (116 atoms): 1,809 to 2,325 s each on 4 vCPUs (AMD EPYC).", "r²SCAN relaxation of the glass in our DFT code, 6 runs (116 atoms): 219 to 314 s each on 16 vCPUs (Intel Xeon).", "levels of the glass in our DFT code, once with HSE06 and twice with dielectric-dependent PBE0, 6 runs (116 atoms): 659 to 885 s each on 16 vCPUs (Intel Xeon).", "melt and quench of the insulator on the channel with PET-MAD, 10 runs (290 atoms): 840 to 2,121 s each on 16 vCPUs (AMD EPYC, Intel Xeon).", "r²SCAN relaxation of the stack in our DFT code, 10 runs (386 atoms): 261 to 732 s each on 16 vCPUs (Intel Xeon)."]}